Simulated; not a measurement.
{"formula": "Yb2Ni3B6", "space_group": "Cmmm", "property": "plasma frequency and Fermi velocity", "method": {"name": "r²SCAN", "program": "The DFT code and BoltzTraP2 26.3.1", "known_error": "In our tests on 28 metals, its plasma frequencies missed the measured ones by 13% in the median and were mostly too high, most of all in the magnets Fe and FeSn, at 1.7 and 2.6 times the measured."}, "notes": ["BoltzTraP2 interpolated the bands from 2817 irreducible k-points. The sums over the Fermi surface are at 300 K, without spin–orbit coupling. The plasma frequency is Drude's, unscreened. All electrons are taken to have one mean free path λ, which isn't calculated. Correlations that make electrons heavier are left out.", "These are the figures of the magnetic order that is given, and can change much with that order.", "The remaining notes are on the crystal's structure and ground state.", "r²SCAN binds trivalent Yb too weakly, by about 0.6 eV for each Yb atom beyond its usual error, and divalent YbCl₂ by 0.4, in our tests against measurement. It also puts Yb's filled 4f levels too high, which narrows the gap of a compound of divalent Yb or closes it."], "caution": "The crystal's structure or ground state is in some doubt; see the notes after the results.", "values": {"plasma_frequency_eV": 1.88, "rms_fermi_velocity_1e5_m_per_s": 1.14, "resistivity_times_mean_free_path_1e-16_ohm_m2": 21.8, "lowest_plasma_frequency_eV": 1.43, "highest_plasma_frequency_eV": 2.27, "resistivity_times_mean_free_path_along_best_axis_1e-16_ohm_m2": 18.1, "resistivity_times_mean_free_path_along_worst_axis_1e-16_ohm_m2": 28.7}, "structure": {"cell": {"a": 7.638, "b": 8.638, "c": 3.411}, "sites": [["Yb", "4i", 0, 0.2233, 0], ["Ni", "2c", 0.5, 0, 0.5], ["Ni", "4g", 0.2763, 0, 0], ["B", "4h", 0.1136, 0, 0.5], ["B", "8q", 0.2352, 0.35, 0.5]], "relaxed_in": "r²SCAN", "starting_structure": "a measured one from the Crystallography Open Database"}, "ground_state": {"method": "r²SCAN", "program": "dft", "energy_above_hull_meV_per_atom": 15, "magnetic_order": "antiferromagnetic", "kind_of_order_is_decided_in_this_method": false}, "notes_on_the_results": {"notes": ["The plasma frequency is 2.27 eV along c, 1.85 along a and 1.43 along b, with a root mean square of 1.88. On their own k-mesh, these sums have 1.06 states per eV and atom at the Fermi level.", "The resistivity times λ is 18.1 × 10⁻¹⁶ Ω m² along c, 20.9 along a and 28.7 along b, with a harmonic mean of 21.8.", "The remaining notes are on the crystal's structure and ground state.", "The magnetic order is undecided, since the lowest states are too close to rank with confidence. DFT often gives a metal weak moments that the real one lacks, so this one's may not be real.", "Spin–orbit coupling takes the ground state's density of states at the Fermi level from 0.89 to 1.31 per eV per atom. So large a change may come from a sharp peak, and is then unreliable.", "Spin–orbit coupling takes the ground state's largest spin moment from 0.44 to 0.25 μB."]}, "run_times": {"this_property": ["r²SCAN single point with band energies, 26 runs (22 atoms, 392 k-points, spin-polarised): from 84 s (bands at 63 k-points) to 3.0 min (bands at 282 k-points) on 16 vCPUs (AMD EPYC), summing to 51 min.", "BoltzTraP2, band interpolation and Boltzmann transport, 5 runs (22 atoms, 24 bands): from 9 s (63 irreducible k-points) to 77 s (2,817 irreducible k-points) on 4 vCPUs (Intel Xeon), summing to 2.2 min.", "Together these used 14 vCPU-hours."]}}